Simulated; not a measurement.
{"formula": "Pb15TiO17", "space_group": "Pmm2", "property": "one free layer's structure and bands, and the energy to peel it off the crystal", "method": {"name": "r²SCAN+rVV10, with HSE06 for the gap that is marked so", "program": "dft", "known_error": "In our tests its exfoliation energies lay within the wide scatter of measurements for three crystals and 35% under the one measurement for a fourth, the gaps of 11 monolayers were on average a fifth narrower than tunnelling spectra give on a substrate (which itself narrows them), and the ionisation energies of three dichalcogenides were within 0.15 eV of the usual values on a substrate, so that with the narrow gaps their affinities came out 0.4 to 0.6 eV too large, while wide-gap BN's ionisation energy was 1.5 eV too small. Those tests were all without HSE06."}, "notes": ["Energies are for each Å² that the layer has in the crystal.", "A layer's two faces differ, and the crystal's layers all point one way, so the free layer's energy includes that of the field across it, which the crystal lacks.", "X lies along the layer's a, and Y along its b.", "The layer is polar, so its ionisation energies and affinities are for its lower face and then its upper one, by the heights in its structure.", "The layer's other figures leave out spin–orbit coupling.", "The layer was relaxed with about 14 Å of vacuum between its images, keeping its symmetry, and wasn't tested for distortions or unstable vibrations. Its cell is converged to about 0.3% by its stress, with any steps made between relaxations in fixed cells.", "The space group and the ground state are the bulk crystal's, as are the sizes of the errors in the later notes, though their warnings about the method hold for the layer too.", "The remaining notes are on the crystal's structure and ground state.", "The gap in r²SCAN+rVV10 is typically 20 to 30% too narrow, by our tests."], "caution": "Some of these results are doubtful; see the notes after them.", "structure": {"free_layer": {"layer_group_in_its_standard_setting": "pmm2", "cell": {"a": 3.937, "b": 30.837, "gamma": 90.0}, "columns": ["element", "x", "y", "height_Å"], "atoms": [["Pb", 0.5, 0.4295, -2.232], ["Pb", 0.5, 0.5705, -2.232], ["Pb", 0.5, 0.3088, -1.216], ["Pb", 0.5, 0.6912, -1.216], ["Pb", 0.5, 0.1862, -0.558], ["Pb", 0.5, 0.8138, -0.558], ["Pb", 0.5, 0.0622, -0.224], ["Pb", 0.5, 0.9378, -0.224], ["Pb", 0.0, 0.3902, 0.666], ["Pb", 0.0, 0.6098, 0.666], ["Pb", 0.0, 0.2613, 1.529], ["Pb", 0.0, 0.7387, 1.529], ["Pb", 0.0, 0.1312, 2.054], ["Pb", 0.0, 0.8688, 2.054], ["Pb", 0.0, 0.0, 2.232], ["Ti", 0.0, 0.5, -0.551], ["O", 0.5, 0.5, -1.262], ["O", 0.0, 0.4393, -1.127], ["O", 0.0, 0.5607, -1.127], ["O", 0.5, 0.3807, -0.55], ["O", 0.5, 0.6193, -0.55], ["O", 0.0, 0.3174, -0.023], ["O", 0.0, 0.6826, -0.023], ["O", 0.5, 0.2547, 0.355], ["O", 0.5, 0.7453, 0.355], ["O", 0.0, 0.1914, 0.654], ["O", 0.0, 0.8086, 0.654], ["O", 0.5, 0.1278, 0.867], ["O", 0.5, 0.8722, 0.867], ["O", 0.0, 0.064, 0.999], ["O", 0.0, 0.936, 0.999], ["O", 0.5, 0.0, 1.04], ["O", 0.0, 0.5, 1.091]], "relaxed_in": "r²SCAN+rVV10"}, "bulk_crystal": {"cell": {"a": 3.824, "b": 32.884, "c": 4.895}, "sites": [["Pb", "1a", 0, 0, 0], ["Pb", "2g", 0, 0.1264, 0], ["Pb", "2g", 0, 0.2527, 1], ["Pb", "2g", 0, 0.3792, 0.9961], ["Pb", "2h", 0.5, 0.0632, 0.5201], ["Pb", "2h", 0.5, 0.1896, 0.5202], ["Pb", "2h", 0.5, 0.3159, 0.52], ["Pb", "2h", 0.5, 0.4425, 0.4988], ["Ti", "1b", 0, 0.5, 0.9132], ["O", "1b", 0, 0.5, 0.2666], ["O", "1c", 0.5, 0, 0.7419], ["O", "1d", 0.5, 0.5, 0.7923], ["O", "2g", 0, 0.0632, 0.7782], ["O", "2g", 0, 0.1895, 0.7782], ["O", "2g", 0, 0.3159, 0.7779], ["O", "2g", 0, 0.444, 0.7815], ["O", "2h", 0.5, 0.1264, 0.742], ["O", "2h", 0.5, 0.2528, 0.742], ["O", "2h", 0.5, 0.379, 0.74]], "relaxed_in": "r²SCAN+rVV10", "starting_structure": "a calculated one from the Materials Project"}}, "values": {"exfoliation_energy_meV_per_Å2": 29.5, "exfoliation_energy_meV_per_atom": 112, "exfoliation_energy_without_relaxing_the_layer_meV_per_Å2": 36.7, "layer_band_gap_eV": 3.06, "layer_gap_is_direct": null, "layer_least_direct_gap_eV": 3.06, "layer_least_direct_gap_at": "Γ", "layer_band_gap_hse06_eV": 3.59, "layer_band_gap_with_spin_orbit_eV": 3.03, "layer_ionisation_energy_eV": [4.84, 5.24], "layer_electron_affinity_eV": [1.78, 2.18], "layer_step_in_vacuum_level_eV": 0.4, "layer_magnetic_order": "none", "layer_thickness_between_outermost_nuclei_Å": 4.46, "layer_strain_when_freed_percent": {"least": -6.2, "greatest": 3.0}, "layer_spacing_in_the_crystal_Å": 4.89, "shortest_contact_between_layers_Å": 2.92}, "ground_state": {"method": "r²SCAN+rVV10", "program": "dft", "energy_above_hull_meV_per_atom": 5, "magnetic_order": "none"}, "notes_on_the_results": {"notes": ["The layer changes its shape when it's freed, with atoms moving by up to 1.5 Å.", "The layer's gap comes out indirect, with its valence top at Y and its conduction bottom at Γ, but by under 0.1 eV, too little for the method to settle.", "In HSE06, by the DFT code, at the same positions and without spin–orbit coupling or a dipole correction, the layer's gap is 3.59 eV, direct or nearly so. The crystal's gap in HSE06 is 1.93 eV.", "In the DFT code's r²SCAN+rVV10, with no dipole correction, the layer's gap is 3.03 eV with spin–orbit coupling and 3.10 eV without.", "The shortest contact between the crystal's layers is Pb–O, which may be partly a chemical bond, unlike those in the van der Waals crystals of our tests."]}, "run_times": {"this_property": ["r²SCAN+rVV10 single point, 13 runs (33 atoms): from 19 s (6 k-points, cell with vacuum) to 31 s (36 k-points) on 16 vCPUs (AMD EPYC), summing to 5.2 min.", "r²SCAN+rVV10 relaxation in a fixed cell, 9 runs (33 atoms, 6 k-points, cell with vacuum): from 37 s (7 steps) to 65 s (12 steps) on 16 vCPUs (AMD EPYC), summing to 7.1 min.", "r²SCAN+rVV10 single point with band energies, 4 runs (33 atoms, 6 k-points, cell with vacuum): from 43 s (bands at 10 k-points) to 83 s (bands at 27 k-points) on 16 vCPUs (AMD EPYC), summing to 4.2 min.", "HSE06 single point with band energies, 2 runs (33 atoms): 49 s (30 k-points, bands at 3 k-points) and 1.9 min (5 k-points, bands at 4 k-points, cell with vacuum) on 32 vCPUs (AMD EPYC).", "r²SCAN+rVV10+SOC single point with band energies (33 atoms, 6 k-points, bands at 12 k-points): 2.8 min on 16 vCPUs (AMD EPYC).", "Together these used 6.6 vCPU-hours."]}}